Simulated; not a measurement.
{"formula": "Ti3Ir2Sn3", "space_group": "P-62m", "property": "plasma frequency and Fermi velocity", "method": {"name": "r²SCAN", "program": "The DFT code and BoltzTraP2 26.3.1", "known_error": "In our tests on 28 metals, its plasma frequencies missed the measured ones by 13% in the median and were mostly too high, most of all in the magnets Fe and FeSn, at 1.7 and 2.6 times the measured."}, "notes": ["BoltzTraP2 interpolated the bands from 300 irreducible k-points. The sums over the Fermi surface are at 300 K, without spin–orbit coupling. The plasma frequency is Drude's, unscreened. All electrons are taken to have one mean free path λ, which isn't calculated. Correlations that make electrons heavier are left out.", "These are the figures of the magnetic order that is given, and can change much with that order."], "caution": "The crystal's structure or ground state is in some doubt; see the notes after the results.", "structure": {"cell": {"a": 7.441, "c": 2.976}, "sites": [["Ti", "3f", 0.3869, 0, 0], ["Ir", "2d", "1/3", "2/3", 0.5], ["Sn", "3g", 0.7434, 0, 0.5]], "relaxed_in": "r²SCAN", "starting_structure": "a calculated one from the Alexandria database"}, "values": {"plasma_frequency_eV": 3.23, "rms_fermi_velocity_1e5_m_per_s": 3.49, "resistivity_times_mean_free_path_1e-16_ohm_m2": 19.2, "lowest_plasma_frequency_eV": 2.6, "highest_plasma_frequency_eV": 3.5, "resistivity_times_mean_free_path_along_best_axis_1e-16_ohm_m2": 18.1, "resistivity_times_mean_free_path_along_worst_axis_1e-16_ohm_m2": 21.8, "spin_polarisation_of_current_percent": 1}, "ground_state": {"method": "r²SCAN", "program": "dft", "energy_above_hull_meV_per_atom": 79, "magnetic_order": "ferrimagnetic", "kind_of_order_is_decided_in_this_method": false}, "notes_on_the_results": {"notes": ["The plasma frequency is 3.50 eV in the ab plane and 2.60 along c, with a root mean square of 3.23.", "The resistivity times λ is 18.1 × 10⁻¹⁶ Ω m² in the ab plane and 21.8 along c, with a harmonic mean of 19.2.", "The mean plasma frequency is 2.29 eV for the majority spin and 2.28 eV for the minority spin, which add in squares. In these sums the two spins have 0.32 and 0.26 states per eV and atom, with root-mean-square velocities of 3.33 and 3.68 × 10⁵ m/s. With one relaxation time, the current's spin polarisation is 1%, in favour of the majority spin.", "The remaining notes are on the crystal's structure and ground state.", "The magnetic order is undecided, since most of the net moment is that of Ti spins, alone or in chains or layers, on which the other spins' couplings largely cancel, and no order was obtained that differs only in that these alternate. DFT often gives a metal weak moments that the real one lacks, so this one's may not be real."]}, "run_times": {"this_property": ["r²SCAN single point with band energies, 3 runs (8 atoms, 833 k-points, spin-polarised): from 35 s (bands at 144 k-points) to 41 s (bands at 320 k-points) on 16 vCPUs (AMD EPYC), summing to 1.9 min.", "BoltzTraP2, band interpolation and Boltzmann transport, 2 runs (8 atoms, 11 bands): 7 s (144 irreducible k-points) and 9 s (300 irreducible k-points) on 4 vCPUs (AMD EPYC).", "Together these used 32 vCPU-minutes."]}}